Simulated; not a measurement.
{"formula": "BaAs2P", "space_group": "C2/m", "property": "lattice thermal conductivity", "of": {"temperature_K": 300}, "method": {"name": "the phonons' Boltzmann equation with three-phonon, four-phonon and isotope scattering, and wave-like tunnelling between branches, on forces from r²SCAN+rVV10", "program": "The DFT code, phono3py 4.13 and FourPhonon 1.3, with our own scripts for the force constants", "known_error": "In our test of r²SCAN near 300 K on 44 crystals that are bonded in three dimensions, it lay typically 13% above single crystals' measured values and 50% above polycrystals', and one in ten was off by a factor of 2."}, "notes": ["The crystal is taken as perfectly ordered, and any mixing of its elements on one kind of site, as in a solid solution, would usually lower the conductivity, and greatly if their masses differ widely.", "The conductivity is a mean over directions, for the perfect lattice as it is at 0 K, whether or not that survives to this temperature.", "The force constants were fitted to the forces in 178 randomly displaced supercells, with Born charges found by perturbation theory with r²SCAN.", "The strongest bonds set the cubic forces' share, which says little of a loosely held atom.", "The carriers' medians are weighted by the heat that each mode carries, and that of the free path needn't be the product of the other two. These medians follow whichever modes still carry the heat, so more scattering can raise them.", "Branches are counted from the lowest at each wavevector.", "The phonons' mesh has 1,350 wavevectors, and a listed mode's share of the heat is that of all its equivalent wavevectors together. The modes nearest Γ also stand for the longer waves that the mesh misses, so their shares, and those of the lowest frequencies, depend on the mesh.", "Tunnelling between branches is in the conductivity, and is left out of the shares of the heat and of the medians.", "Wavevectors q are in the reciprocal axes of the conventional cell."], "caution": "Some of these results are doubtful; see the notes after them.", "values": {"conductivity_W_per_m_K": 2.3, "conductivity_by_axis_W_per_m_K": {"a": 2.3, "b": 2.2, "c": 2.7}, "principal_conductivities_W_per_m_K": [1.8, 2.2, 2.8], "isotopically_pure_conductivity_W_per_m_K": 2.3, "conductivity_in_100_nm_grains_W_per_m_K": 1.6, "conductivity_by_axis_within_one_100_nm_grain_W_per_m_K": {"a": 1.6, "b": 1.5, "c": 1.9}, "frequency_below_which_heat_is_carried_in_100_nm_grains_cm-1": {"50%": 48, "90%": 100}, "percent_of_heat_by_the_lowest_three_branches_in_100_nm_grains": 66, "lattice_thermal_diffusivity_mm2_per_s": 1.6, "isochoric_heat_capacity_MJ_per_m3_K": 1.45, "heat_carriers": {"median_free_path_nm": 26, "median_speed_km_per_s": 2.0, "median_lifetime_ps": 12, "percent_of_heat_capacity_that_carries_half_the_heat": 1.3}, "frequency_below_which_heat_is_carried_cm-1": {"50%": 41, "90%": 92}, "percent_of_heat_by_frequency_cm-1": {"0 to 20": 19, "20 to 40": 30, "40 to 60": 24, "60 to 80": 11, "80 to 100": 10, "100 to 120": 3, "over 120": 4}, "percent_of_heat_by_branch": {"1": 28, "2": 21, "3": 26, "4": 3, "5": 2, "6": 3, "7 to 24": 17}, "modes_that_carry_the_most_heat": [{"branch": 3, "at": "q = (0, 1/9, 0)", "equivalent_wavevectors": 2, "frequency_cm-1": 18, "speed_km_per_s": 3.9, "lifetime_ps": 87, "percent_of_heat": 2.8}, {"branch": 1, "at": "q = (0, 0, 1/15)", "equivalent_wavevectors": 2, "frequency_cm-1": 11, "speed_km_per_s": 2.5, "lifetime_ps": 160, "percent_of_heat": 2.1}, {"branch": 3, "at": "q = (1/5, 0, −1/15)", "equivalent_wavevectors": 2, "frequency_cm-1": 25, "speed_km_per_s": 4.0, "lifetime_ps": 42, "percent_of_heat": 1.8}, {"branch": 3, "at": "q = (0, 0, 1/15)", "equivalent_wavevectors": 2, "frequency_cm-1": 19, "speed_km_per_s": 3.9, "lifetime_ps": 53, "percent_of_heat": 1.8}, {"branch": 3, "at": "q = (1/5, 0, 0)", "equivalent_wavevectors": 2, "frequency_cm-1": 22, "speed_km_per_s": 3.5, "lifetime_ps": 46, "percent_of_heat": 1.5}, {"branch": 1, "at": "q = (0, 1/9, 1/15)", "equivalent_wavevectors": 4, "frequency_cm-1": 13, "speed_km_per_s": 1.9, "lifetime_ps": 98, "percent_of_heat": 1.5}, {"branch": 3, "at": "q = (0, 1/9, 1/15)", "equivalent_wavevectors": 4, "frequency_cm-1": 27, "speed_km_per_s": 4.0, "lifetime_ps": 21, "percent_of_heat": 1.3}, {"branch": 3, "at": "q = (1/5, 1/9, 0)", "equivalent_wavevectors": 4, "frequency_cm-1": 28, "speed_km_per_s": 3.6, "lifetime_ps": 22, "percent_of_heat": 1.2}], "heat_capacity_weighted_anharmonic_linewidth_percent_of_frequency": 1.6, "cubic_forces_at_classical_thermal_displacements_percent_of_harmonic": 18, "four_phonon_percent_of_heat_carrying_phonons_scattering": 6, "tunnelling_percent_of_conductivity": 3}, "structure": {"cell": {"a": 11.794, "b": 7.95, "c": 4.952, "beta": 113.24}, "sites": [["Ba", "4i", 0.173, 0, 0.3244], ["As", "8j", 0.0922, 0.2627, 0.7281], ["P", "4i", 0.4064, 0, 1.0011]], "relaxed_in": "r²SCAN+rVV10", "starting_structure": "a calculated one, made by putting other elements into a structure from the Materials Project or the Crystallography Open Database and relaxing it with the learned potential PET-OMat"}, "ground_state": {"method": "r²SCAN+rVV10", "program": "dft", "energy_above_hull_meV_per_atom": 11, "magnetic_order": "none"}, "notes_on_the_results": {"notes": ["The direction of the lowest principal value lies 20° from the normal to b and c.", "The conductivity would be 7% higher without four-phonon scattering, and 1% lower in the relaxation-time approximation.", "Our own correction for the longest sound waves, which phono3py's mesh samples poorly, gives 11% of the conductivity.", "The grains' walls are taken to scatter every phonon. The conductivity in grains includes 0.08 W/(m K) of tunnelling, which was calculated again with the walls' scattering added to the modes' widths. The values by axis within one grain include tunnelling.", "Tunnelling isn't calculated again for the mean values without four-phonon scattering and with one isotope of each element, but is held at 0.08 W/(m K).", "By the fitted force constants, the lowest optical mode at Γ is 56 cm⁻¹, with 71% of its kinetic energy on As and 25% on Ba; and the lowest mode of the waves that double the cell, at q = (1, 0, 1/2), is 35 cm⁻¹, with 52% of its kinetic energy on As and 41% on Ba. Under 40 cm⁻¹ the fit can be off by tens of cm⁻¹, and can hide a weak instability. A mode can be low because its atoms are heavy, so these shares needn't show which atom is held most loosely.", "A separate calculation of its harmonic spectrum, by frozen waves, found no imaginary mode at its own wavevectors.", "The remaining notes are on the crystal's structure and ground state.", "At its size, the gap in r²SCAN+rVV10 is typically 20 to 40% too narrow, by our tests, and can be under half the real one."]}, "run_times": {"this_property": ["Drawing of randomly displaced supercells: 2 s on 4 vCPUs (AMD EPYC).", "r²SCAN+rVV10 single point, 146 runs: from 6 s (32 atoms, 2×2×2 k-mesh) to 23 s (40 atoms, 16 k-points) on 16 vCPUs (AMD EPYC), summing to 26 min.", "r²SCAN+rVV10 single point, 36 runs (24 atoms): from 14 s (8 k-points) to 21 s (12 k-points) on 4 vCPUs (AMD EPYC), summing to 11 min.", "r²SCAN DFPT permittivity and Born charges with their ground state (8 atoms, 120 k-points, further k-points of its own for the field's response): 4 s on one H100 GPU.", "phono3py and FourPhonon, phonon Boltzmann transport with three-phonon scattering and randomly sampled four-phonon processes, after a fit of force constants to given forces (8 atoms, 1,350 three-phonon q-points): 11 min on 16 vCPUs (AMD EPYC).", "Together these used 10 vCPU-hours and 4 s of an H100."]}}